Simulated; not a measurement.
{"film": "amorphous In–W oxide (In:W = 5:1)", "defect": "a proton", "series": "Protons in whole cells of amorphous oxides, from film to film", "method": "Plane-wave PAW DFT in our DFT code, at the one k-point (¼, ¼, ¼) and at the film's own fixed lattice. r²SCAN found the structures, with the middle of a smooth cutoff at 330 eV in the searches and then at 540 eV. HSE06, DD-PBE0 and HISS are single points at those structures, at 510 eV. DD-PBE0 has 1/ε∞ = 0.258 of exact exchange, by the film's calculated ε∞, and HISS is a double range-separated hybrid. An even number of electrons was relaxed without spin, and then tested for a lower magnetic state in r²SCAN, but in the hybrids' single points only where W has about a fifth or more of r²SCAN's highest filled level. \"HSE06, relaxed\" has each structure converged again in HSE06. The search alone was at the k-point (½, ½, ½). A site is named by the metals about its O in the perfect film. The proton was relaxed from three starts on every O, and from more on the lower ones, with no anneal of the film. The hydride was relaxed in holes throughout the cell, and again about the lowest. No search was made for single electrons on one or two W ions, which r²SCAN may not hold. A minimum or a hop wasn't kept if its atoms that move over 0.5 Å are 20 or more, and form a chain across the cell, and so join their own images. A glass can relax for good when it's disturbed. So at low or limiting minima the defect was undone and the film relaxed, and any gain of over 0.05 eV was added back there, and at each minimum that is nearer to that film than to the first. That test can miss a gain, so a low site may still owe some of its depth to one. It can also find a gain that a form hadn't taken, which puts that form too high. At −1, H was also searched throughout the cell as a hydroxyl beside two electrons that metals trap, mostly by drawing two metals together as the O between them made way, or by making room for a lone pair on any Sn, Sb or Ge. That search was at (¼, ¼, ¼), and passed over any form whose undoing left the glass itself lower. Each such form has its own correction for images. It had no hops, so how fast it arises is unknown. Hops between those minima were then tried in rounds, the likeliest to carry the flow first, by nudged elastic bands or from guessed saddles, and each saddle was converged and relaxed down both sides. It gets the lesser of their gains, and lies no lower than either. A converged elastic band also joins its own ends, at its top, and a low one that failed to was run longer, with twice the images. A band can step over a narrow saddle or a gain, or pass through a minimum or a hop that spans the cell, and so may join its ends too low. The search paired only minima whose O lie within 3.5 Å in the perfect film, and tried at most two hops between two O. But the film can shift two O together, so a last stage also allowed pairs whose O lie further apart, and any hop that was guessed to be low. It tried those that were likely to lower the way across, in up to six rounds. The long-range barrier is the top of the lowest way that was found from a site to its own periodic image, over the cell's lowest site, without the zero-point energy. The diffusivity D is that of one defect in equilibrium on the whole periodic network, as the mean of three axes. The search aims at the lowest way in any direction, so D is often that of one channel, which repeats from cell to cell. Rates are from harmonic transition-state theory with quantum modes and no thermal expansion, times Skodje and Truhlar's tunnelling factor for a parabolic barrier. A prefactor is one saddle's rate divided by exp(−barrier/kT), so it includes the zero-point energy, which the barrier leaves out. Every method's rate has r²SCAN's prefactor, in which any other mode within 15 cm⁻¹ of zero counts as 15. The modes are the whole cell's, at the search's settings. A site's share of the time includes its vibrations' free energy, and a rate from the lowest site counts only for that site's share. Only the sites and saddles that matter most were converged at 540 eV, and have their own hybrids and modes. The rest keep the search's energies, moved as those moved on average, though a hybrid can reorder them by a few tenths of an eV. A step's free energy is never taken as lower than that of either end. Where unconverged minima more than halved D in that way, the weightiest were converged too. A missed hop would make D too low, and a missed deeper site too high. A real film also has rarer and deeper sites than one cell, and other defects that trap, so fewer defects should move more slowly there. A formation energy has the Fermi level at the same method's conduction edge, with the atoms at rest, counts O from ½O₂ and H from ½H₂, and has Kumagai and Oba's correction for a charge's images, as the mean over the cell's converged structures at that charge. The level is the Fermi level at which the lowest forms that were found at the two charges tie, wherever they lie in the cell. It's counted from that edge, so one in the gap is negative. D at the edge is for the Fermi level at the conduction edge, if the proton freely becomes the cell's lowest hydride or, where that was searched, its lowest hydroxyl beside two trapped electrons, which are assumed not to move. It counts H's own three modes in each. A hydride can in fact hop, which may raise it by several decades where the (+1/−1) level is in the gap, while a lower form at −1 would lower it. A metal counts as bonded to O and to H within 2.65 and 2.45 Å for In and 2.55 and 2.25 Å for W. A bond to O is broken or made if it passes that by 0.15 Å on both sides.", "film's_making": "The film is modelled by 6 cubic and periodic cells of 165 atoms, with no surface and no hydrogen of their own. They're fully oxidised (In at +3, W at +6), so no cation dopes them, and they have no carriers. A learned potential cooled each from a melt, at 30 K/ps from 1,900 to 700 K, at no pressure. Its cations began mixed at random, and cells so small can't show whether they would separate. r²SCAN relaxed the cells to zero pressure, though a cube keeps a shear stress, mostly of 1 to 2 GPa, and aged them: it put a vacancy (neutral, and +2) or a proton at each O, or a hydride beside each metal atom, relaxed, undid that and relaxed again, and kept forms that were over 0.04 eV lower with no O–O or metal–metal bond. A wider search can still find lower ones. A sputtered or ALD film isn't made so, and its structure may differ.", "known_errors": "The following tests are of the same methods in amorphous In–Ga–Zn oxides, and not in this film. In six cells of different compositions, r²SCAN's search went on with more starts at every O and about 70% more hops, but within its limits on which minima it pairs. That moved the barrier by at most 0.04 eV (3%), and D at 300 °C by at most 0.4 of a decade. An anneal by a learned potential, of 32 ps at up to 900 K, then led to a deeper site in two, by 0.12 and 0.18 eV (9 and 15% of the barrier, and about a decade in D), or in all six, by up to 0.5, if changes that span the cell count. In 14 cells the lowest site and the two weightiest saddles were converged again in a cell eight times as large, in r²SCAN at the lower cutoff and with no new search. The heights of 27 saddles moved by 0.12 eV (root mean square; 9% of the mean barrier), and by up to 0.3, while 1 didn't converge. None of those cells was of lowered density. Some of a site's depth in a hybrid may be a gain of the film's that r²SCAN lacks. The remaining tests were of single hops in such films. At the full cutoff and with opposite finite differences, 12 hops' r²SCAN prefactors moved by 0.08 of a decade (root mean square; 20%), but the harmonic approximation itself wasn't tested. At the same structures, 31 r²SCAN barriers differed in VASP by 0.05 eV (root mean square; 6%). Against the RPA at the same structures, 36 barriers of defects with H were on average 12% lower in r²SCAN, and 7 to 8% in HSE06 and DD-PBE0, while HISS's scattered by 12%. For 24 of bare vacancies, the root mean square difference was 5% in HSE06 and DD-PBE0, 10% in r²SCAN and 14% in HISS.", "lab_check": "Nothing that this method gives for defects in this film has been checked against measurements. Against six measured amorphous oxides with Sn or Mg, HSE06's gaps were on average 31% too narrow, and HISS's and DD-PBE0's 12 and 15% off (root mean squares). What follows is of the same method in oxides of In, Ga and Zn alone. For H⁺ in crystalline In₂O₃, HSE06's diffusivity at 450 °C was 6 times the measured one, within our bar of 30 times, but its activation energy was 44% (0.21 eV) too high, which misses our bar of 25%. In amorphous InGaZnO₄, HSE06's diffusivity (a geometric mean of eight cells) was off from four measured ones by a factor of 12 (from the logarithms' root mean square), within the bar of 30, being about 12 times too low at 100 °C and 19 times too high at 400. Its activation energy was 54% (0.44 eV) over the slope through those four, which misses the bar of 25%, and the other methods' were 46 to 68% over. The search was widened after the first comparison, in which HSE06 had a factor of 14 and 61%. The four are from one study, by way of a later paper's figure, of films rich in H whose ratio we took to be 1:1:1, and don't lie on one line: deuterium's slope up to 200 °C is 0.89 eV, and H's from 300 °C is 1.29. In crystalline ZnO, where we set no bar as measured slopes disagree, HSE06's diffusivity at 300 °C was about 85 times two measured ones, which traps may lower. Models of films' anneals and transistors' drift that were built on like calculations have missed their tests against measurements.", "cell": {"name": "cell 6", "atoms": "In50 W10 O105", "side_Å": 13.17, "film's_density_g/cm³": 6.73, "defects_per_cm³": "4e+20"}, "search": "468 relaxations and 365 tried hops (5 of them in the last stage) gave 319 minima and 287 saddles that were kept. Of those, 3 sites and 14 tops were converged at 540 eV and kept, which in r²SCAN at 300 °C have 99% of the defect's time and 55% of the resistance. The main ones are given.", "lowest_sites": [{"site": "O 82 (In3)", "hydrogen": [{"nearest_O_Å": 0.979, "next_O_Å": 1.89, "between_those_O_Å": 2.83, "nearest_O's_metals": "In at 2.20 Å (5 O), In at 2.22 Å (6 O), In at 2.48 Å (6 O)", "Bader_charge_e": 0.61}], "film's_change": {"furthest_move": "O by 0.94 Å", "move_over_0.5_Å": "1 O", "bonds_broken": "1 In–O", "bonds_made": "1 In–O"}, "over_the_lowest_eV": {"r²SCAN": 0.0, "HSE06": 0.0, "DD-PBE0": 0.0, "HISS": 0.0, "HSE06, relaxed": 0.0}, "share_of_the_defect's_time_in_r²SCAN": {"100 °C": "96%", "400 °C": "78%"}}, {"site": "O 82 (In3)", "hydrogen": [{"nearest_O_Å": 0.982, "next_O_Å": 1.87, "between_those_O_Å": 2.82, "nearest_O's_metals": "In at 2.17 Å (5 O), In at 2.24 Å (6 O), In at 2.45 Å (6 O)", "Bader_charge_e": 0.62}], "film's_change": {"furthest_move": "O by 0.24 Å"}, "over_the_lowest_eV": {"r²SCAN": 0.12, "HSE06": 0.17, "DD-PBE0": 0.17, "HISS": 0.22, "HSE06, relaxed": 0.17}, "share_of_the_defect's_time_in_r²SCAN": {"100 °C": "3%", "400 °C": "10%"}}], "lowest_way_across_in_r²SCAN": {"steps": 11, "sites": "O 116 (In2W), O 117 (In2W), O 80 (In3), O 101 (In2W), O 77 (In3), O 68 (In2W), O 116 (In2W)"}, "limiting_steps": [{"step": "the proton moves to another O", "top": "a saddle", "sites": ["In2W", "In2W"], "H_moves_Å": 0.72, "film's_change": {"furthest_move": "In by 0.89 Å", "move_over_0.5_Å": "1 In, 3 O and 1 W", "bonds_broken": "2 In–O", "bonds_made": "2 In–O and 1 W–O"}, "hydrogen": [{"nearest_O_Å": 1.168, "next_O_Å": 1.29, "between_those_O_Å": 2.45, "nearest_O's_metals": "In at 2.06 Å (4 O), W at 2.06 Å (6 O)", "Bader_charge_e": 0.61}], "atoms_within_3.5_Å_of_the_moving_H_xyz": "H 0.00 0.00 0.00; O -0.76 -0.50 -0.73; O 0.68 0.58 0.93; In -1.02 0.94 1.94; In 0.48 -1.01 -2.29; O 0.16 -2.52 0.50; O 1.93 0.41 -1.84; W -1.62 -2.18 0.09; O -1.99 -1.05 1.60; In 2.60 1.08 0.10; O -2.01 2.20 0.64; O -0.34 2.37 -2.51; O 3.34 -0.89 0.45", "imaginary_wavenumber_cm⁻¹": 698, "over_the_lowest_site_eV": {"r²SCAN": 1.44, "HSE06": 1.65, "DD-PBE0": 1.67, "HISS": 1.97, "HSE06, relaxed": 1.63}, "prefactor_from_r²SCAN's_lowest_site_THz": {"100 °C": 20000.0, "200 °C": 7500.0, "300 °C": 4200.0, "400 °C": 2800.0}, "share_of_the_network's_resistance_in_r²SCAN": {"100 °C": "32%", "400 °C": "12%"}, "sets_the_barrier_in": ["r²SCAN"]}, {"step": "the proton moves to another O", "top": "a saddle", "sites": ["In3", "In2W"], "H_moves_Å": 2.62, "film's_change": {"furthest_move": "O by 1.15 Å", "move_over_0.5_Å": "3 O", "bonds_broken": "2 In–O and 1 W–O"}, "hydrogen": [{"nearest_O_Å": 1.172, "next_O_Å": 1.31, "between_those_O_Å": 2.41, "nearest_O's_metals": "In at 2.11 Å (5 O), In at 2.24 Å (5 O), W at 2.52 Å (6 O)", "Bader_charge_e": 0.6}], "atoms_within_3.5_Å_of_the_moving_H_xyz": "H 0.00 0.00 0.00; O 0.08 -1.12 -0.35; O 0.51 1.07 0.56; In 1.54 -0.70 1.30; O -1.66 0.92 -1.11; W -0.73 0.10 -2.40; O 0.96 0.84 -2.18; In -0.61 1.58 2.31; In 1.32 2.50 -0.93; O -2.42 0.23 1.95; In -1.02 -2.82 -0.95; O 0.70 0.00 3.11; O -1.71 -1.45 -2.44; O 3.42 -0.43 0.40", "imaginary_wavenumber_cm⁻¹": 1050, "over_the_lowest_site_eV": {"r²SCAN": 1.4, "HSE06": 1.5, "DD-PBE0": 1.52, "HISS": 1.72, "HSE06, relaxed": 1.49}, "prefactor_from_r²SCAN's_lowest_site_THz": {"100 °C": 6600.0, "200 °C": 2200.0, "300 °C": 1200.0, "400 °C": 790.0}, "share_of_the_network's_resistance_in_r²SCAN": {"100 °C": "31%", "400 °C": "18%"}}, {"step": "the proton moves to another O", "top": "a saddle", "sites": ["In3", "In3"], "H_moves_Å": 2.51, "film's_change": {"furthest_move": "O by 0.37 Å"}, "hydrogen": [{"nearest_O_Å": 1.156, "next_O_Å": 1.3, "between_those_O_Å": 2.39, "nearest_O's_metals": "In at 2.16 Å (5 O), In at 2.34 Å (6 O), In at 2.38 Å (6 O)", "Bader_charge_e": 0.58}], "atoms_within_3.5_Å_of_the_moving_H_xyz": "H 0.00 0.00 0.00; O -0.19 0.34 -1.09; O -0.38 -0.36 1.19; In -1.78 1.07 0.47; In 0.43 -1.68 -1.54; In 0.74 0.99 2.31; O 2.31 1.34 0.82; O -0.36 2.58 1.40; O 2.39 -0.97 -1.67; O 1.11 -2.92 0.16; In 1.26 3.15 -0.01; In 0.28 1.91 -2.81", "imaginary_wavenumber_cm⁻¹": 919, "over_the_lowest_site_eV": {"r²SCAN": 1.41, "HSE06": 1.43, "DD-PBE0": 1.43, "HISS": 1.51, "HSE06, relaxed": 1.43}, "prefactor_from_r²SCAN's_lowest_site_THz": {"100 °C": 2100.0, "200 °C": 860.0, "300 °C": 500.0, "400 °C": 350.0}, "share_of_the_network's_resistance_in_r²SCAN": {"100 °C": "7%", "400 °C": "6%"}}, {"step": "the proton moves to another O", "top": "a saddle", "sites": ["InW", "In2W"], "H_moves_Å": 2.74, "film's_change": {"furthest_move": "O by 0.48 Å"}, "hydrogen": [{"nearest_O_Å": 1.175, "next_O_Å": 1.25, "between_those_O_Å": 2.26, "nearest_O's_metals": "W at 1.97 Å (5 O), In at 2.09 Å (5 O)", "Bader_charge_e": 0.61}], "atoms_within_3.5_Å_of_the_moving_H_xyz": "H 0.00 0.00 0.00; O 0.15 -0.54 1.03; O -0.27 -0.32 -1.17; W -0.46 -2.07 -0.03; O -1.69 2.06 -0.23; In -0.49 0.78 2.53; In 1.71 -0.22 -2.15; In -1.04 1.50 -2.24; O 0.92 2.23 1.85; O -1.98 -2.21 0.83; O 2.90 0.90 -0.72; O 1.94 -2.23 -1.45; O 0.54 -3.26 0.75; O 2.86 -1.14 1.50", "imaginary_wavenumber_cm⁻¹": 1105, "over_the_lowest_site_eV": {"r²SCAN": 1.38, "HSE06": 1.52, "DD-PBE0": 1.53, "HISS": 1.78, "HSE06, relaxed": 1.49}, "prefactor_from_r²SCAN's_lowest_site_THz": {"100 °C": 2200.0, "200 °C": 690.0, "300 °C": 350.0, "400 °C": 230.0}, "share_of_the_network's_resistance_in_r²SCAN": {"100 °C": "0%", "400 °C": "3%"}, "sets_the_barrier_in": ["HISS"]}, {"step": "the proton turns on its O", "top": "a saddle", "sites": ["In3"], "H_moves_Å": 2.59, "film's_change": {"furthest_move": "O by 1.16 Å", "move_over_0.5_Å": "1 O", "bonds_made": "2 In–O"}, "hydrogen": [{"nearest_O_Å": 0.975, "next_O_Å": 2.3, "between_those_O_Å": 2.92, "nearest_O's_metals": "In at 2.07 Å (4 O), In at 2.13 Å (5 O)", "Bader_charge_e": 0.58}], "atoms_within_3.5_Å_of_the_moving_H_xyz": "H 0.00 0.00 0.00; O 0.46 -0.80 -0.31; In 2.26 0.26 0.10; In -1.37 -1.68 -0.72; O 0.52 2.06 -0.89; O 1.26 1.09 1.73; O -2.40 0.07 -0.80; O -1.65 -0.19 1.93; In -2.64 1.42 0.98; In 0.43 3.11 0.91; In -0.37 0.93 3.18", "imaginary_wavenumber_cm⁻¹": 425, "over_the_lowest_site_eV": {"r²SCAN": 1.53, "HSE06": 1.59, "DD-PBE0": 1.59, "HISS": 1.69, "HSE06, relaxed": 1.58}, "prefactor_from_r²SCAN's_lowest_site_THz": {"100 °C": 37.0, "200 °C": 34.0, "300 °C": 33.0, "400 °C": 33.0}, "share_of_the_network's_resistance_in_r²SCAN": {"100 °C": "0%", "400 °C": "0%"}, "sets_the_barrier_in": ["HSE06", "DD-PBE0", "HSE06, relaxed"]}], "long-range_barrier_eV": {"r²SCAN": 1.44, "HSE06": 1.59, "DD-PBE0": 1.59, "HISS": 1.78, "HSE06, relaxed": 1.58}, "its_range_across_methods": {"eV": 0.34, "percent_of_their_mean": 21}, "that_barrier_plus_the_lowest_site's_formation_energy_eV": {"r²SCAN": 0.34, "HSE06": 0.56, "DD-PBE0": 0.91, "HISS": 0.95, "HSE06, relaxed": 0.6}, "level_(+1/−1)_between_the_lowest_forms,_with_H⁻_alone_at_−1,_from_the_conduction_edge_eV": {"r²SCAN": 0.78, "HSE06": 0.73, "DD-PBE0": 0.38, "HISS": 0.47, "HSE06, relaxed": 0.69}, "that_level_with_the_lower_of_H⁻_and_a_hydroxyl_beside_two_trapped_electrons_eV": {"r²SCAN": 0.42, "HSE06": 0.39, "DD-PBE0": 0.06, "HISS": 0.27, "HSE06, relaxed": 0.32}, "methods_agree_on_that_one's_sign": true, "diffusivity": {"100 °C": {"log10_of_D_in_cm²/s": {"r²SCAN": -17.5, "HSE06": -19.7, "DD-PBE0": -20.0, "HISS": -22.8, "HSE06, relaxed": -19.6}, "range_in_decades": 5.3, "log10_of_D_at_the_edge": "the same", "proton's_over_deuteron's_in_r²SCAN": 4.0}, "200 °C": {"log10_of_D_in_cm²/s": {"r²SCAN": -13.9, "HSE06": -15.5, "DD-PBE0": -15.7, "HISS": -18.0, "HSE06, relaxed": -15.4}, "range_in_decades": 4.1, "log10_of_D_at_the_edge": {"r²SCAN": -13.9, "HSE06": -15.5, "DD-PBE0": -15.8, "HISS": -18.0, "HSE06, relaxed": -15.4}, "proton's_over_deuteron's_in_r²SCAN": 2.8}, "300 °C": {"log10_of_D_in_cm²/s": {"r²SCAN": -11.6, "HSE06": -12.8, "HISS": -14.8, "HSE06, relaxed": -12.7}, "range_in_decades": 3.2, "log10_of_D_at_the_edge": "the same", "proton's_over_deuteron's_in_r²SCAN": 2.2}, "400 °C": {"log10_of_D_in_cm²/s": {"r²SCAN": -9.9, "HSE06": -10.9, "DD-PBE0": -11.0, "HISS": -12.6, "HSE06, relaxed": -10.8}, "range_in_decades": 2.6, "log10_of_D_at_the_edge": {"r²SCAN": -9.9, "HSE06": -10.9, "DD-PBE0": -11.1, "HISS": -12.6, "HSE06, relaxed": -10.8}, "proton's_over_deuteron's_in_r²SCAN": 1.9}}, "Arrhenius_fit_of_D": {"activation_energy_eV": {"r²SCAN": 1.26, "HSE06": 1.47, "DD-PBE0": 1.49, "HISS": 1.71, "HSE06, relaxed": 1.45}, "log10_of_D0_in_cm²/s": {"r²SCAN": -0.5, "HSE06": 0.1, "DD-PBE0": 0.1, "HISS": 0.2, "HSE06, relaxed": 0.1}}, "notes": ["The defect was undone at 31 minima of charge +1, and the film gained under 0.05 eV at each.", "At 1 of the converged sites and tops the run in relaxed HSE06 failed or moved away, so the HSE06 single point stands in, plus the others' mean change on relaxing."], "run_times": ["rough r²SCAN relaxations of a search, in our DFT code, 37 runs (165 atoms): 47 to 329 s each on 4 vCPUs (AMD EPYC, Intel Xeon).", "rough r²SCAN searches for saddles, from guesses or nudged elastic bands, with their descents, in our DFT code, 362 runs (166 atoms): 120 to 3,831 s each on 4 vCPUs (AMD EPYC, Intel Xeon).", "r²SCAN relaxation and single point, in our DFT code, 3 runs (166 atoms): 559 to 598 s each on 8 vCPUs (Intel Xeon).", "single points in HSE06, DD-PBE0, HISS, with the search for lower states, in our DFT code, 17 runs (166 atoms): 47 to 79 s each on one H100.", "HSE06 relaxation and single point, in our DFT code, 3 runs (166 atoms): 25 s each on one H100.", "the whole cell's rough r²SCAN force constants, by finite differences, in our DFT code, 17 runs (166 atoms): 135 to 200 s each on one H100.", "r²SCAN saddle search and single point, in our DFT code, 14 runs (166 atoms): 282 to 1,432 s each on 8 vCPUs (AMD EPYC, Intel Xeon).", "HSE06 saddle search and single point, in our DFT code, 13 runs (166 atoms): 37 to 55 s each on one H100.", "the molecule H₂ in each method, in our DFT code (2 atoms): 44 s on one H200."]}